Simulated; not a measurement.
{"formula": "RbBiBr4", "space_group": "C2/c", "property": "electric field gradients and quadrupole couplings", "method": {"name": "r²SCAN+rVV10", "program": "dft", "known_error": "In our tests on 74 crystals, 83 quadrupole couplings of various elements lay typically 10% from the measured ones, and within 25% four times in five, though small ones can be far off."}, "notes": ["The gradients are for atoms at rest. Vzz is the tensor's principal value of largest size. A coupling is the size of eQVzz/h, for the isotope's tabulated quadrupole moment Q (Stone, IAEA, INDC(NDS)-0833, 2021, and for Bi arXiv:2503.19488). A site's number counts its element's sites in the structure's order. The gradients are calculated with harder PAW data than usual, which can change the gradients at elements other than Bi by about a tenth.", "Spin–orbit coupling is left out, which can move the gradients at and beside Bi. In our tests it moved some heavy elements' by next to nothing, and Bi's in Bi₂Se₃ by over half.", "The remaining notes are on the crystal's structure and ground state.", "Without spin–orbit coupling, the gap in r²SCAN+rVV10 of a compound of Pb, Bi or Po can be far wider than the real one, as it is in PbTe and Bi₂Te₃.", "With spin–orbit coupling a gap in r²SCAN+rVV10 is usually too narrow, so it needn't be nearer the real one than the gap without."], "caution": "The crystal's structure or ground state is in some doubt; see the notes after the results.", "values": {"sites": {"Rb": {"Vzz_1e21_V_per_m2": -2.41, "asymmetry": 0.29, "isotope": "87Rb", "quadrupole_coupling_size_MHz": 7.78, "highest_NQR_line_MHz": 3.94}, "Bi": {"Vzz_1e21_V_per_m2": 3.79, "asymmetry": 0.06, "Vzz_axis": "at 59° to its shortest bond (to Br)", "isotope": "209Bi", "quadrupole_coupling_size_MHz": 38.7, "highest_NQR_line_MHz": 6.45}, "Br1": {"Vzz_1e21_V_per_m2": -21.3, "asymmetry": 0.34, "isotope": "79Br", "quadrupole_coupling_size_MHz": 159, "highest_NQR_line_MHz": 81.2}, "Br2": {"Vzz_1e21_V_per_m2": 27.3, "asymmetry": 0.13, "isotope": "79Br", "quadrupole_coupling_size_MHz": 204, "highest_NQR_line_MHz": 102}}}, "structure": {"cell": {"a": 7.78, "b": 19.405, "c": 6.576, "beta": 107.85}, "sites": [["Rb", "4e", 0, 0.1859, 0.25], ["Bi", "4e", 0, 0.4295, 0.25], ["Br", "8f", 0.2231, 0.4518, 0.6809], ["Br", "8f", 0.2377, 0.33, 0.1946]], "relaxed_in": "r²SCAN+rVV10", "starting_structure": "a calculated one from the Alexandria database"}, "ground_state": {"method": "r²SCAN+rVV10", "program": "dft", "energy_above_hull_meV_per_atom": 40, "magnetic_order": "none"}, "notes_on_the_results": {"notes": ["By Löwdin's projections, Bi's p orbital along the axis of Vzz holds 0.66 electrons, and the two across it 0.67 each on average. These counts move charge from anions to cations, so they compare only between sites with like neighbours, and to about 0.03 electron. In our tests an imbalance of under 0.2 electron followed the gradient poorly.", "The remaining notes are on the crystal's structure and ground state.", "The crystal's relaxation moved far from the starting structure."]}, "run_times": {"this_property": ["r²SCAN+rVV10 single point with electric field gradients (12 atoms, 80 k-points, 800 eV cutoff): 38 s on 16 vCPUs (Intel Xeon).", "r²SCAN+rVV10 single point (12 atoms, 80 k-points): 9 s on 16 vCPUs (AMD EPYC).", "Together these used 13 vCPU-minutes."]}}